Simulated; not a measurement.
{"formula": "Ag2Ga2Se3S", "space_group": "C2", "property": "elastic stiffness", "method": {"name": "r²SCAN, from the stresses under strains of about 1% with the atoms relaxed, at 0 K", "program": "dft", "known_error": "In our tests of r²SCAN on semiconductors and insulators without moments, the bulk modulus was typically 6% from the measured one (167 crystals), and the shear modulus 4%, mostly too high (57)."}, "notes": ["The constants are the independent ones, in Voigt's notation, with x along a and y in the plane of a and b.", "The first three moduli are a polycrystal's, as Hill's means of Reuss's and Voigt's bounds, and they give the sound speeds and the Debye temperature. The hydrostatic bulk modulus is a single crystal's, in the limit of zero pressure. The minimum conductivity is Cahill's estimate of what vibrations alone would carry in the same solid fully disordered, at high temperature, and isn't the crystal's.", "An elastically stable crystal can still have unstable vibrations.", "The remaining notes are on the crystal's structure and ground state.", "r²SCAN puts Cu's and Ag's filled d levels too high, so such a compound's gap is typically 0.6 to 1.1 eV too narrow, and can close."], "values": {"bulk_modulus_GPa": 51.9, "shear_modulus_GPa": 17.8, "young_modulus_GPa": 48.0, "poisson_ratio": 0.35, "elastically_stable": true, "elastic_constants_GPa": {"C11": 84.9, "C12": 51.5, "C13": 35.5, "C22": 81.1, "C23": 45.4, "C33": 58.4, "C44": 25.1, "C55": 14.2, "C66": 27.5, "C15": -10.9, "C25": -1.0, "C35": -1.7, "C46": -1.9}, "density_g_per_cm3": 5.42, "hydrostatic_bulk_modulus_GPa": 49.3, "bulk_modulus_bounds_GPa": [49.3, 54.4], "shear_modulus_bounds_GPa": [16.2, 19.5], "universal_anisotropy_index": 1.1, "bulk_over_shear_modulus": 2.91, "young_moduli_along_x_y_z_GPa": [43.7, 35.5, 32.1], "linear_compressibilities_along_x_y_z_per_TPa": [6.76, 1.29, 12.2], "longitudinal_sound_speed_km_per_s": 3.73, "transverse_sound_speed_km_per_s": 1.81, "mean_sound_speed_km_per_s": 2.04, "debye_temperature_K": 211, "minimum_lattice_thermal_conductivity_W_per_m_K": 0.49}, "structure": {"cell": {"a": 12.29, "b": 6.012, "c": 5.885, "beta": 118.44}, "sites": [["Ag", "4c", 0.1138, 0, 0.827], ["Ga", "4c", 0.1246, 0.4961, 0.3762], ["Se", "2a", 0, 0.7206, 0], ["Se", "4c", 0.2428, 0.2357, 0.2697], ["S", "2b", 0, 0.3004, 0.5]], "relaxed_in": "r²SCAN", "starting_structure": "a calculated one from the Materials Project"}, "ground_state": {"method": "r²SCAN", "program": "dft", "energy_above_hull_meV_per_atom": 2, "magnetic_order": "none"}, "run_times": {"this_property": ["r²SCAN relaxation in a fixed cell for the elastic constants, 9 runs (8 atoms, 120 k-points): from 19 s (5 steps) to 82 s (8 steps) on 16 vCPUs, summing to 6.9 min."]}}